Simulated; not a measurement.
{"material": "amorphous Hf₀.₉Dy₀.₁O₁.₉₅ on InP", "family": "amorphous insulators on silicon, germanium and other cubic channels", "design": {"channel": "InP", "host": "Hf", "guest": "Dy", "share": 0.1, "nitrogen": 0}, "what": "band alignment of amorphous Hf₀.₉Dy₀.₁O₁.₉₅ and InP(001), as the mean of 10 stacks", "method": "A stack is periodic, with two abrupt interfaces on InP(001), and has no native oxide, interlayer, hydrogen or fixed charge. Both of the channel's faces end in In. The insulator has just enough extra anions to take the electrons of the faces' cut bonds. The insulator was melted and quenched between the faces by the learned potential PET-MAD, with every mass set to 25 u, under restraints that keep the channel whole, its back bonds free of anions, the anions apart and the film unpolarised. Then r²SCAN relaxed it for up to about eight steps at one k-point, with the channel's inner planes held, and lined up the two sides by the potentials at their atoms. The insulator's edges are medians over 6 cells of the glass alone, which PET-MAD quenched and r²SCAN relaxed. They are from PBE0 with 1/ε∞ of exact exchange, in one snapshot of PET-MAD's zero-point and 300 K vibrations. The channel's edges are HSE06's at r²SCAN's lattice, with the valence edge raised as spin–orbit coupling raises r²SCAN's. The code is our DFT code, but for the channel's lattice and spin–orbit shift and the glass's ε∞, which are VASP's. The optical permittivity is from r²SCAN in VASP.", "check_against_measurements": {"summary": "This method failed its check, against internal photoemission from one group on 12 channels and photoemission from seven groups on silicon. Between channels, a change in the insulator's conduction edge over the channel's valence edge was 0.68 eV off (root mean square), where 0.5 was allowed and predicting no change gives 0.70. A change of insulator was 0.69 eV off for electrons, against 0.64, and 0.87 for holes, against 0.92. Without silica, both were about twice as far off as predicting no change. Against internal photoemission, the conduction edges of insulators other than silica lay 0.5 eV too low on silicon, on average, and 0.5 eV too high on germanium. Barriers for holes were 0.7 eV too high on average, and Al₂O₃'s and HfO₂'s on silicon 0.9 to 2.3 eV too high. Nine of the alloy channels weren't compared, SiGe among them. The channel's gap, which the barrier for electrons subtracts, is unchecked, as are the density, the permittivity and the bonds.", "properties": {}}, "known_limit": "Where our DFT code holds a lanthanide's 4f shell in the core, it uses pslibrary's PAW files with an added f projector. That projector was set by agreement with VASP, so a repeat in VASP isn't wholly independent.", "caveats": ["The potential feels no long-range field, and it sets where the ions near the interface end up, and so the interface's dipole. Melting eight pairs again in r²SCAN moved their mean barriers by up to 0.7 eV, and the standard errors leave that out.", "A stack has a gap if r²SCAN gives it over 0.3 eV at its one k-point. The others are averaged in, and the mean is unsound if they are the majority.", "The learned potential treated Dy as Y. DFT has Dy with its 4f shell in the core, so the edges leave out any 4f levels.", "By our own rule, a cell is partly crystallised if its cations' strongest Bragg peak is over half a perfect crystal's. Glassy ones have 0.15 to 0.4 of it, and some lie between.", "The hybrid's gaps of these glasses can miss those of real films by about 2 eV either way. Silica's is 9.9 eV against a measured 8.9 (Afanas'ev and Stesmans, 2000)."], "percent_of_stacks_with_a_gap": 100.0, "channel_gap_ev": 1.329, "values": {"electron_barrier_ev": 2.571, "hole_barrier_ev": 2.119, "insulator_gap_ev": 6.019, "density_g_cm3": 8.918, "optical_permittivity": 4.098}, "standard_errors_of_sampling": {"electron_barrier_ev": 0.132, "hole_barrier_ev": 0.082, "insulator_gap_ev": 0.115, "density_g_cm3": 0.101, "optical_permittivity": 0.048}, "standard_deviation_between_stacks_ev": 0.245, "with_the_glass_edges_from": {"r2scan": {"electron_barrier_ev": 1.992, "hole_barrier_ev": 1.24}, "hse06": {"electron_barrier_ev": 2.385, "hole_barrier_ev": 1.93}, "dielectric_dependent_pbe0_at_rest": {"electron_barrier_ev": 2.738, "hole_barrier_ev": 2.285}}, "partly_crystallised_but_counted_with_the_rest": {"stacks": "0 of 10", "cells_of_the_glass": "0 of 6"}, "definitions": "The barrier for holes is the channel's valence edge less the insulator's, and that for electrons is the insulator's conduction edge less the channel's. By our own rule, the glass's valence edge passes over one filled level for every 20 anions, which in oxides usually puts it 0.2 to 0.7 eV under the highest, and with nitrogen can put it further. Its conduction edge passes over up to as many empty levels that are spread over fewer than ten atoms.", "run_times": ["r²SCAN and HSE06 on the channel's crystal in our DFT code (8 atoms): 28 s on 16 vCPUs (AMD EPYC).", "melt, quench and vibrations of the glass with PET-MAD, 6 runs (103 atoms): 875 to 1,876 s each on 4 vCPUs (AMD EPYC, Intel Xeon).", "r²SCAN relaxation of the glass in our DFT code, 6 runs (103 atoms): 170 to 494 s each on 16 vCPUs (AMD EPYC, Intel Xeon).", "levels of the glass in our DFT code, once with HSE06 and twice with dielectric-dependent PBE0, 6 runs (103 atoms): 437 to 1,045 s each on 16 vCPUs (AMD EPYC, Intel Xeon).", "melt and quench of the insulator on the channel with PET-MAD, 10 runs (230 atoms): 930 to 1,713 s each on 16 vCPUs (AMD EPYC, Intel Xeon).", "r²SCAN relaxation of the stack in our DFT code, 10 runs (230 atoms): 252 to 685 s each on 16 vCPUs (AMD EPYC, Intel Xeon)."]}